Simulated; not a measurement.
{"formula": "Ba5Ag2N", "space_group": "Fmmm", "property": "plasma frequency and Fermi velocity", "method": {"name": "r²SCAN+rVV10", "program": "The DFT code and BoltzTraP2 26.3.1", "known_error": "In our tests on 28 metals, its plasma frequencies missed the measured ones by 13% in the median and were mostly too high, most of all in the magnets Fe and FeSn, at 1.7 and 2.6 times the measured."}, "notes": ["BoltzTraP2 interpolated the bands from 136 irreducible k-points. The sums over the Fermi surface are at 300 K, without spin–orbit coupling. The plasma frequency is Drude's, unscreened. All electrons are taken to have one mean free path λ, which isn't calculated. Correlations that make electrons heavier are left out.", "These are the figures of the magnetic order that is given, and can change much with that order."], "caution": "The crystal's structure or ground state is in some doubt; see the notes after the results.", "structure": {"cell": {"a": 5.611, "b": 14.177, "c": 15.772}, "sites": [["Ba", "4a", 0, 0, 0], ["Ba", "16m", 0, 0.1329, 0.3775], ["Ag", "8i", 0, 0, 0.2086], ["N", "4b", 0, 0, 0.5]], "relaxed_in": "r²SCAN+rVV10", "starting_structure": "a calculated one from the Alexandria database"}, "values": {"plasma_frequency_eV": 2.23, "rms_fermi_velocity_1e5_m_per_s": 3.25, "resistivity_times_mean_free_path_1e-16_ohm_m2": 34.2, "lowest_plasma_frequency_eV": 1.73, "highest_plasma_frequency_eV": 2.86, "resistivity_times_mean_free_path_along_best_axis_1e-16_ohm_m2": 21.6, "resistivity_times_mean_free_path_along_worst_axis_1e-16_ohm_m2": 54.6, "spin_polarisation_of_current_percent": -5}, "ground_state": {"method": "r²SCAN+rVV10", "program": "dft", "energy_above_hull_meV_per_atom": 54, "magnetic_order": "ferromagnetic", "kind_of_order_is_decided_in_this_method": false}, "notes_on_the_results": {"notes": ["The plasma frequency is 2.86 eV along a, 1.94 along b and 1.73 along c, with a root mean square of 2.23.", "The resistivity times λ is 21.6 × 10⁻¹⁶ Ω m² along a, 43.3 along b and 54.6 along c, with a harmonic mean of 34.2.", "The mean plasma frequency is 1.54 eV for the majority spin and 1.62 eV for the minority spin, which add in squares. In these sums the two spins have 0.36 and 0.35 states per eV and atom, with root-mean-square velocities of 3.15 and 3.36 × 10⁵ m/s. With one relaxation time, the current's spin polarisation is 5%, in favour of the minority spin.", "The remaining notes are on the crystal's structure and ground state.", "The magnetic order is undecided, since no order with opposed spins was tried. DFT often gives a metal weak moments that the real one lacks, so this one's may not be real."]}, "run_times": {"this_property": ["r²SCAN+rVV10 single point with band energies, 3 runs (8 atoms, 320 k-points, spin-polarised): from 30 s (bands at 136 k-points) to 44 s (bands at 320 k-points) on 16 vCPUs (AMD EPYC), summing to 1.9 min.", "BoltzTraP2, band interpolation and Boltzmann transport, 2 runs (8 atoms): 3 s (10 bands, 70 irreducible k-points) and 3 s (11 bands, 136 irreducible k-points) on 4 vCPUs (AMD EPYC).", "Together these used 30 vCPU-minutes."]}}